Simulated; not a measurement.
{"formula": "Ca2Cu3O5", "space_group": "Immm", "property": "electric field gradients and quadrupole couplings", "method": {"name": "r²SCAN+U (U = 3 eV on Cu)", "program": "dft", "known_error": "In our tests on 74 crystals, none a known magnet or with a U, 83 quadrupole couplings lay typically 10% from the measured ones, but small ones can be far off, and in four salts with nearly degenerate d orbitals Fe's Mössbauer splittings were mostly 1.6 to 3 times too large."}, "notes": ["The gradients are for atoms at rest. Vzz is the tensor's principal value of largest size. A coupling is the size of eQVzz/h, for the isotope's tabulated quadrupole moment Q (Stone, IAEA, INDC(NDS)-0833, 2021). A site's number counts its element's sites in the structure's order.", "The gradients are those of the magnetic state, whose order, uneven filling of the orbitals or slight distortion can give a site a gradient or an asymmetry that the structure's symmetry forbids. Where it makes a site's atoms differ, the largest is given. An NQR line leaves out the hyperfine field of that order, which would split it.", "The remaining notes are on the crystal's structure and ground state.", "In our tests on ten oxides and oxychlorides of divalent Cu, the gap in r²SCAN with a U missed measured ones by 0.4 eV on average, and was from 1.0 too narrow to 0.4 too wide.", "r²SCAN+U can choose the wrong magnetic order, or give one to a crystal that really has none."], "caution": "Some of these results are doubtful; see the notes after them.", "values": {"sites": {"Ca": {"Vzz_1e21_V_per_m2": 0.94, "asymmetry": 0.92, "isotope": "43Ca", "quadrupole_coupling_size_MHz": 0.927, "highest_NQR_line_MHz": 0.18}, "Cu1": {"Vzz_1e21_V_per_m2": -2.79, "asymmetry": 0.34, "Vzz_axis": "along a", "isotope": "63Cu", "quadrupole_coupling_size_MHz": 14.9, "highest_NQR_line_MHz": 7.57}, "Cu2": {"Vzz_1e21_V_per_m2": 14.0, "asymmetry": 0.87, "Vzz_axis": "along b (towards a neighbouring O)", "isotope": "63Cu", "quadrupole_coupling_size_MHz": 74.7, "highest_NQR_line_MHz": 41.8}, "O1": {"Vzz_1e21_V_per_m2": 11.2, "asymmetry": 0.37, "isotope": "17O", "quadrupole_coupling_size_MHz": 6.94, "highest_NQR_line_MHz": 2.03}, "O2": {"Vzz_1e21_V_per_m2": 11.1, "asymmetry": 0.28, "isotope": "17O", "quadrupole_coupling_size_MHz": 6.85, "highest_NQR_line_MHz": 2.02}, "O3": {"Vzz_1e21_V_per_m2": 7.3, "asymmetry": 0.19, "isotope": "17O", "quadrupole_coupling_size_MHz": 4.52, "highest_NQR_line_MHz": 1.35}}}, "structure": {"cell": {"a": 3.151, "b": 3.86, "c": 18.509}, "sites": [["Ca", "4i", 0, 0, 0.3966], ["Cu", "2a", 0, 0, 0], ["Cu", "4i", 0, 0, 0.2094], ["O", "2d", 0.5, 0, 0.5], ["O", "4i", 0, 0, 0.1035], ["O", "4j", 0.5, 0, 0.2902]], "relaxed_in": "r²SCAN+U (U = 3 eV on Cu)", "starting_structure": "a calculated one from the Open Quantum Materials Database"}, "ground_state": {"method": "r²SCAN+U", "program": "dft", "energy_above_hull_meV_per_atom": 52, "magnetic_order": "antiferromagnetic"}, "notes_on_the_results": {"notes": ["By Löwdin's projections, Cu1's d orbitals hold 9.34 electrons, and dxy + dx²−y² − (dxz + dyz)/2 − dz² is −0.50, with z along the axis of Vzz; Cu2's d orbitals hold 9.32 electrons, and dxy + dx²−y² − (dxz + dyz)/2 − dz² is +0.51, with z along the axis of Vzz. These counts move charge from anions to cations, so they compare only between sites with like neighbours, and to about 0.03 electron. A positive imbalance makes Vzz more positive, but uneven p orbitals, which aren't counted, often outweigh it.", "Where the asymmetry is near 1, Vzz's sign and axis say little.", "The remaining notes are on the crystal's structure and ground state.", "Another structure of this formula, one built by analogy in space group Cmmm, lies 22 meV per atom below the crystal.", "The electrons with a U may settle in several states, and this is the lowest that a search found in this cell."]}, "run_times": {"this_property": ["r²SCAN+U single point with electric field gradients (20 atoms, 160 k-points, spin-polarised): 23 s on 16 vCPUs (AMD EPYC).", "r²SCAN+U single point (20 atoms, 160 k-points, spin-polarised): 26 s on 16 vCPUs (AMD EPYC).", "Together these used 13 vCPU-minutes."]}}